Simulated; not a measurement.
{"material": "amorphous SiO₂/largely crystalline HfO₂ with an oxide layer of 75% Ba and 25% Ta", "family": "dipole layers between amorphous silica and largely crystalline hafnia", "design": {"dopant": "Ta", "codopant": "Ba", "share": 75}, "added_cations_1e14_per_cm2": {"Ba": 5.44, "Ta": 1.81}, "method": "Learned potentials made this structure. NEP89 quenched the two films, and PET-MAD relaxed them, and then, with every mass set to 25 u, melted the middle of the stack at 5000 K, held it at 3200 K for 4.5 ps, cooled it to 1400 K in 9 ps and then to 100 K, and relaxed it. r²SCAN at 500 eV (PAW, Γ point, dipole correction) then relaxed it for up to 12 steps, towards 0.12 eV/Å. Atoms tagged 0 stayed where the potentials put them, and those tagged 2 moved as one body. The undoped stacks' and crystalline oxides' values were calculated beforehand in the DFT code, with the same PAW files. A threshold shift is the vacuum step of a blank, which is the same stack with a layer of HfO₂, less this stack's.", "check_against_measurements": "This method missed its check: for six elements, differences between mean shifts were 0.32 V off, where 0.25 was allowed and predicting no change gives 0.44. That supports a large change's direction, and not its size. The other quantities are unchecked. No measured shift was compared for Ba.", "limits": "There is no silicon channel, gate metal or fixed charge, and the layer was put at the interface by hand. The potentials have no explicit long-range electrostatics. PET-MAD's energies favour large dipoles more than r²SCAN's do, so it probably exaggerates differences between layers. The slab's free faces can set its gap. The melt's height is fixed by an assumed volume for each oxide, which the added thickness mostly repeats.", "note": "This is one small glass. Its step scatters from glass to glass by 0.6 to 1.2 V, depending on the layer, so only the mean of many is a prediction. A state's shares are as the DFT code divides it among the atoms, and another division would give other shares.", "zero_of_the_shifts": "The blank only adds HfO₂ to HfO₂, which should shift nothing, yet its vacuum step lies 0.26 ± 0.05 V from that of the stack with no layer, for an unknown cause. So the zero of these shifts is unsure by about that much, and those from the blank were mostly more negative than the measured ones.", "threshold_shift_of_all_cells_V": {"mean": -1.09, "standard_error": 0.079, "cells": 127, "mean_from_the_stack_with_no_layer": -0.825}, "r2SCAN": {"vacuum_step_hafnia_less_silica_eV": 0.56, "slab_gap_eV": 3.341, "highest_filled_state_shares": {"Si": 0.0, "O": 0.95, "Hf": 0.04, "Ba": 0.0, "Ta": 0.0}, "lowest_empty_state_shares": {"Si": 0.37, "O": 0.61, "Hf": 0.0, "Ba": 0.02, "Ta": 0.0}, "threshold_shift_V": -1.182, "largest_force_left_eV_per_angstrom": 0.177, "dopants": {"Ba": {"effective_coordination_number": 5.48, "oxygen_bond_angstrom": 2.677, "share_of_its_oxygens_on_Si": 0.65, "share_of_its_oxygens_on_Hf": 0.42}, "Ta": {"effective_coordination_number": 4.74, "oxygen_bond_angstrom": 1.915, "share_of_its_oxygens_on_Si": 0.4, "share_of_its_oxygens_on_Hf": 0.5}}, "Si_O_Si_bridges": 41, "oxygens_on_one_Si": 14, "O_O_bonds": 0}, "structure_from_the_learned_potentials": {"cell_angstrom": [10.5, 10.5, 30.0], "elements": "Si O O Si Si O O O O Si O O O Si O Si O Si O O O O Si O Si Si Si Si O O Si O O O Si Si Si Si O O O O Si O O O Si O O O O O O O O Si O O O O O O O O O Si O Si O Si O Si O O O Hf O O Hf O Hf Hf Hf O O Hf Hf O Hf O O O Hf O Hf O O O O O Hf Hf O O Hf O Hf O O O O O O Hf Hf O O Hf O O O O O Hf O Hf O O O Hf O Hf O O O Hf Hf O O Hf O O O O O O O O O Ba Ba Ta O O Ba O Ba Ta O O Ba O Ba", "tags": "0111101011101010110111000111001100110100100001010011111111011110001000012122112121212112222112111121222122111121111221221211222222122112121121211111111111111111111", "positions_angstrom": [[6.169, 8.598, 8.567], [7.026, 8.862, 12.696], [9.923, 3.226, 9.686], [10.257, 10.094, 10.926], [8.454, 8.222, 12.389], [3.147, 6.063, 6.808], [3.002, 4.957, 10.916], [7.966, 6.501, 6.065], [5.271, 7.995, 9.799], [5.787, 8.391, 15.947], [7.211, 7.794, 15.523], [3.481, 0.656, 8.228], [8.302, 5.378, 15.347], [1.668, 5.991, 7.498], [8.947, 7.308, 13.632], [1.436, 3.488, 6.199], [4.837, 7.472, 16.774], [2.068, 0.765, 12.745], [7.749, 8.847, 8.759], [0.117, 3.409, 12.188], [5.086, 1.109, 10.243], [2.75, 7.532, 11.105], [9.06, 3.06, 6.545], [9.16, 4.525, 7.189], [2.323, 1.757, 8.416], [9.98, 4.296, 10.976], [8.521, 6.954, 15.183], [2.029, 6.112, 10.518], [2.502, 4.258, 5.186], [5.231, 5.897, 5.408], [8.964, 7.976, 9.445], [8.427, 4.506, 11.315], [0.892, 1.212, 8.937], [1.892, 6.64, 8.978], [4.361, 7.842, 11.238], [0.567, 3.231, 13.734], [6.396, 6.218, 6.552], [5.597, 9.464, 13.172], [6.425, 4.864, 7.489], [9.197, 1.808, 7.578], [9.441, 9.508, 12.202], [5.918, 7.503, 7.408], [6.14, 3.351, 6.912], [2.119, 2.193, 6.863], [5.834, 2.175, 7.982], [3.077, 2.694, 9.538], [3.899, 4.96, 5.835], [5.955, 0.493, 13.642], [10.445, 3.09, 5.604], [4.702, 3.563, 6.163], [2.603, 10.093, 13.62], [1.096, 0.251, 11.485], [0.429, 5.635, 10.812], [9.689, 3.102, 14.595], [5.128, 6.688, 12.029], [4.076, 2.319, 10.813], [3.185, 1.772, 12.044], [9.235, 0.738, 10.216], [7.493, 2.953, 6.03], [5.222, 3.325, 11.341], [8.407, 7.461, 10.915], [10.256, 8.911, 9.778], [1.263, 1.779, 13.755], [9.209, 6.753, 8.396], [0.376, 6.528, 6.578], [5.028, 0.92, 8.646], [4.585, 9.304, 11.935], [9.854, 1.72, 9.06], [5.696, 10.062, 8.146], [9.309, 6.097, 6.948], [1.32, 4.409, 7.559], [0.189, 6.84, 17.242], [7.296, 10.054, 22.996], [6.863, 1.036, 18.956], [2.042, 2.319, 24.762], [5.546, 3.69, 23.287], [0.492, 7.807, 18.521], [2.273, 6.244, 20.592], [3.798, 6.274, 24.389], [1.964, 8.73, 21.097], [2.046, 3.689, 23.289], [6.158, 1.15, 15.55], [9.045, 8.94, 23.289], [5.567, 3.365, 21.097], [5.549, 5.128, 24.813], [7.185, 1.955, 20.738], [0.38, 7.439, 20.624], [7.294, 7.528, 22.805], [0.298, 6.275, 24.389], [0.293, 7.527, 22.805], [9.046, 7.57, 24.762], [5.558, 8.725, 21.201], [3.041, 1.901, 17.459], [5.548, 10.379, 24.812], [3.895, 2.209, 20.713], [1.666, 3.128, 16.726], [0.26, 10.495, 19.518], [8.823, 0.851, 21.002], [2.043, 7.569, 24.764], [3.393, 3.247, 18.977], [2.045, 8.939, 23.291], [7.298, 6.275, 24.388], [3.791, 7.527, 22.806], [9.076, 8.211, 21.05], [0.296, 1.026, 24.387], [0.296, 10.053, 22.999], [0.121, 1.607, 20.729], [8.667, 3.47, 20.89], [3.83, 8.759, 19.203], [10.461, 5.541, 20.251], [0.292, 2.277, 22.803], [3.839, 4.849, 15.731], [10.404, 5.29, 17.614], [9.1, 4.474, 19.169], [7.184, 7.401, 20.555], [9.046, 10.378, 24.813], [3.789, 2.277, 22.803], [1.744, 4.55, 19.585], [0.298, 4.804, 23.0], [2.047, 10.378, 24.813], [5.465, 0.797, 21.1], [5.543, 2.32, 24.758], [2.245, 3.543, 21.234], [3.864, 7.421, 20.716], [2.049, 5.127, 24.814], [3.796, 1.026, 24.387], [9.043, 2.32, 24.758], [3.796, 4.803, 22.999], [5.544, 7.57, 24.761], [9.046, 3.691, 23.287], [7.961, 3.755, 17.579], [7.297, 1.026, 24.386], [3.795, 10.053, 22.999], [7.865, 5.976, 19.345], [6.022, 9.897, 16.559], [5.545, 8.941, 23.288], [5.56, 10.043, 19.51], [7.291, 2.279, 22.802], [5.389, 6.305, 20.294], [2.202, 10.071, 19.439], [9.047, 5.129, 24.813], [7.01, 8.692, 19.076], [7.297, 4.806, 22.997], [6.674, 3.133, 14.717], [2.15, 0.987, 20.864], [2.034, 0.186, 17.459], [2.627, 5.468, 18.01], [4.535, 1.942, 16.231], [8.042, 1.501, 16.113], [6.33, 5.391, 10.25], [3.999, 4.682, 13.205], [8.217, 3.441, 15.731], [1.338, 6.729, 16.07], [9.512, 7.565, 16.342], [7.526, 2.145, 12.121], [0.28, 3.037, 19.311], [5.402, 5.248, 17.937], [2.124, 4.897, 16.252], [5.047, 8.681, 14.48], [1.476, 4.427, 14.316], [8.846, 10.058, 17.95], [3.936, 0.812, 19.049], [2.642, 8.898, 15.711]]}, "structure_after_r2SCAN": {"cell_angstrom": [10.5, 10.5, 30.0], "elements": "Si O O Si Si O O O O Si O O O Si O Si O Si O O O O Si O Si Si Si Si O O Si O O O Si Si Si Si O O O O Si O O O Si O O O O O O O O Si O O O O O O O O O Si O Si O Si O Si O O O Hf O O Hf O Hf Hf Hf O O Hf Hf O Hf O O O Hf O Hf O O O O O Hf Hf O O Hf O Hf O O O O O O Hf Hf O O Hf O O O O O Hf O Hf O O O Hf O Hf O O O Hf Hf O O Hf O O O O O O O O O Ba Ba Ta O O Ba O Ba Ta O O Ba O Ba", "tags": "0111101011101010110111000111001100110100100001010011111111011110001000012122112121212112222112111121222122111121111221221211222222122112121121211111111111111111111", "positions_angstrom": [[6.169, 8.598, 8.567], [6.776, 9.022, 12.55], [9.918, 3.238, 9.63], [10.14, 10.088, 10.966], [8.188, 8.301, 12.377], [3.147, 6.063, 6.808], [2.792, 4.912, 10.971], [7.966, 6.501, 6.065], [5.198, 7.995, 9.749], [5.429, 8.262, 15.717], [6.516, 7.084, 15.412], [3.481, 0.656, 8.228], [8.233, 5.184, 15.071], [1.668, 5.991, 7.498], [8.535, 7.424, 13.686], [1.436, 3.488, 6.199], [4.308, 7.745, 16.69], [1.956, 0.841, 12.75], [7.749, 8.847, 8.759], [-0.112, 3.404, 12.154], [5.063, 1.167, 10.238], [2.6, 7.513, 11.103], [9.06, 3.06, 6.545], [9.16, 4.525, 7.189], [2.323, 1.757, 8.416], [9.846, 4.296, 10.915], [8.071, 6.768, 15.123], [1.882, 6.101, 10.525], [2.502, 4.258, 5.186], [5.231, 5.897, 5.408], [8.92, 7.944, 9.481], [8.274, 4.486, 11.152], [0.892, 1.212, 8.937], [1.892, 6.64, 8.978], [4.214, 7.85, 11.16], [0.235, 3.207, 13.73], [6.396, 6.218, 6.552], [5.295, 9.528, 13.055], [6.425, 4.864, 7.489], [9.197, 1.808, 7.578], [9.256, 9.531, 12.212], [5.918, 7.503, 7.408], [6.14, 3.351, 6.912], [2.119, 2.193, 6.863], [5.834, 2.175, 7.982], [3.081, 2.739, 9.485], [3.899, 4.96, 5.835], [5.599, 0.541, 13.572], [10.445, 3.09, 5.604], [4.702, 3.563, 6.163], [2.562, 10.214, 13.638], [0.962, 0.245, 11.543], [0.269, 5.661, 10.753], [9.315, 2.842, 14.453], [4.966, 6.704, 11.972], [4.015, 2.353, 10.809], [3.051, 1.806, 11.973], [9.192, 0.739, 10.187], [7.493, 2.953, 6.03], [5.116, 3.369, 11.391], [8.265, 7.476, 10.928], [10.202, 8.875, 9.851], [1.136, 1.867, 13.722], [9.209, 6.753, 8.396], [0.376, 6.528, 6.578], [5.028, 0.92, 8.646], [4.352, 9.352, 11.765], [9.854, 1.72, 9.06], [5.696, 10.062, 8.146], [9.309, 6.097, 6.948], [1.32, 4.409, 7.559], [-0.405, 6.772, 17.303], [6.577, 9.88, 23.046], [6.147, 0.87, 18.996], [1.323, 2.145, 24.812], [4.828, 3.516, 23.336], [-0.166, 7.732, 18.6], [1.578, 6.071, 20.629], [3.079, 6.1, 24.439], [1.252, 8.574, 21.124], [1.327, 3.515, 23.338], [5.797, 1.073, 15.524], [8.326, 8.766, 23.339], [4.852, 3.2, 21.159], [4.83, 4.954, 24.862], [6.501, 1.796, 20.79], [-0.321, 7.278, 20.702], [6.576, 7.354, 22.855], [-0.421, 6.101, 24.439], [-0.426, 7.353, 22.854], [8.327, 7.396, 24.812], [4.848, 8.554, 21.262], [2.507, 1.743, 17.46], [4.829, 10.205, 24.862], [3.196, 2.053, 20.769], [1.274, 3.087, 16.649], [-0.382, 10.464, 19.478], [8.184, 0.755, 21.014], [1.324, 7.395, 24.814], [2.684, 3.06, 19.019], [1.326, 8.765, 23.34], [6.579, 6.101, 24.438], [3.072, 7.353, 22.856], [8.372, 8.077, 21.096], [-0.423, 0.852, 24.436], [-0.423, 9.879, 23.048], [-0.506, 1.523, 20.743], [7.918, 3.361, 20.866], [3.141, 8.589, 19.254], [9.778, 5.394, 20.298], [-0.427, 2.103, 22.852], [3.37, 4.982, 15.717], [9.907, 5.207, 17.698], [8.448, 4.371, 19.206], [6.486, 7.262, 20.619], [8.327, 10.204, 24.862], [3.07, 2.103, 22.853], [1.095, 4.407, 19.576], [-0.421, 4.63, 23.049], [1.328, 10.204, 24.863], [4.784, 0.638, 21.182], [4.824, 2.146, 24.808], [1.461, 3.347, 21.249], [3.158, 7.252, 20.767], [1.33, 4.953, 24.864], [3.078, 0.852, 24.437], [8.324, 2.146, 24.808], [3.077, 4.629, 23.049], [4.825, 7.396, 24.81], [8.327, 3.517, 23.336], [7.441, 3.845, 17.434], [6.578, 0.852, 24.435], [3.076, 9.879, 23.049], [7.207, 5.88, 19.382], [6.122, 9.681, 16.119], [4.826, 8.767, 23.338], [4.846, 9.886, 19.619], [6.573, 2.105, 22.852], [4.697, 6.167, 20.308], [1.514, 9.925, 19.449], [8.328, 4.955, 24.862], [6.276, 8.532, 19.12], [6.578, 4.632, 23.046], [6.307, 3.058, 14.692], [1.479, 0.794, 20.915], [1.463, 0.063, 17.427], [2.142, 5.357, 18.055], [4.12, 1.588, 16.343], [7.655, 1.461, 16.172], [6.173, 5.398, 10.235], [3.798, 4.707, 13.257], [7.871, 3.334, 15.683], [0.787, 6.726, 16.172], [8.857, 7.428, 16.406], [7.407, 2.154, 12.19], [-0.413, 2.928, 19.282], [4.924, 5.45, 17.856], [1.654, 4.899, 16.275], [4.743, 8.589, 14.254], [0.984, 4.488, 14.344], [8.172, 9.921, 18.061], [3.266, 0.65, 19.104], [2.197, 8.856, 15.637]]}, "run_times": ["melt and quench of 2 cells with the learned potential PET-MAD, 64 runs (163 atoms): 2,052 to 5,131 s each on 4 vCPUs (AMD EPYC, Intel Xeon).", "r²SCAN relaxation, 128 runs (163 atoms): 124 to 1,197 s each on 16 vCPUs (AMD EPYC, Intel Xeon).", "HSE06 single point, 4 runs (163 atoms): 412 to 1,347 s each on 16 vCPUs (AMD EPYC, Intel Xeon)."]}